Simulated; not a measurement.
{"formula": "TiAgAl2", "space_group": "P4/mmm", "property": "relaxed structure and formation energy", "method": {"name": "r²SCAN", "program": "dft", "known_error": "On alloys and other crystals with few anions or none in our tests, it missed measured formation enthalpies by 0.05 eV per atom and volumes by 1.5% on average. Its competing phases and elements may have used any of our builds. Put on one zero, their energies agreed within 0.13 meV per atom in nine of ten, but about one magnetic run in fifty ended in another state."}, "notes": ["A learned potential took the relaxation's first steps, and DFT finished it. No distortion of lower symmetry was looked for, except any that an order of spins or orbitals brings, so the crystal may be unstable against one.", "The hull is built from a list of measured and predicted phases of these elements, in the same method. Most of those were relaxed by a learned potential and then loosely by DFT, which in a few left the potential's cell as it was.", "In our tests the cohesive energies of 22 transition metals missed by 0.4 eV per atom on average, and a compound carries its elements' errors in proportion.", "The states at the Fermi level are averaged over about 0.1 eV.", "The formation energy is relative to ω-Ti (lower in r²SCAN than its usual form), fcc Ag and fcc Al.", "Our list of phases has no other structure of this formula, so none was compared."], "structure": {"cell": {"a": 4.086, "c": 3.821}, "sites": [["Ti", "1a", 0, 0, 0], ["Ag", "1c", 0.5, 0.5, 0], ["Al", "2e", 0, 0.5, 0.5]], "relaxed_in": "r²SCAN", "before_relaxation": {"source": "a calculated one from the Alexandria database", "space_group": "P4/mmm", "cell": {"a": 4.105, "c": 3.86}, "sites": [["Ti", "1a", 0, 0, 0], ["Ag", "1c", 0.5, 0.5, 0], ["Al", "2e", 0, 0.5, 0.5]]}}, "values": {"formation_energy_eV_per_atom": -0.3, "energy_above_hull_meV_per_atom": 53, "cohesive_energy_eV_per_atom": 3.98, "band_gap_eV": 0.0, "states_at_fermi_level_per_eV_per_atom": 0.45, "unenhanced_sommerfeld_coefficient_mJ_per_K2_per_mol_of_atoms": 1.06, "density_g_per_cm3": 5.46, "volume_Å3_per_atom": 15.95, "magnetic_order": "none", "dimensions_of_bonding": 3, "is_polar": false, "nearest_neighbours_Å": {"Ag–Al": 2.8, "Ti–Al": 2.8}, "neighbours": {"Ti": "8 Al at 2.80 Å and 4 Ag at 2.89 Å [cuboctahedron]", "Ag": "8 Al at 2.80 Å and 4 Ti at 2.89 Å [cuboctahedron]", "Al": "4 Ti at 2.80 Å, 4 Ag at 2.80 Å and 4 Al at 2.89 Å [cuboctahedron]"}, "shortest_distances_of_other_pairs_Å": {"Ti–Ti": 3.82, "Ag–Ag": 3.82}, "lowest_mixture_of_other_formulas": [{"formula": "TiAl2", "space_group": "I4_1/amd", "share_of_atoms": 0.75, "formation_energy_eV_per_atom": -0.471, "structure_is_from": "the Materials Project"}, {"formula": "Ag", "share_of_atoms": 0.25}], "energy_above_that_mixture_meV_per_atom": 53}, "notes_on_the_results": {"notes": ["No lower state came from starting with parallel or opposed spins."]}, "run_times": {"relaxation_and_ground_state": ["The learned potential PET-MAD, first guess at the structure, which DFT may not use (4 atoms): 11 s on 4 vCPUs (AMD EPYC).", "r²SCAN single point, 13 runs: from 5 s (4 atoms, 490 k-points, light settings) to 13 s (8 atoms, 252 k-points, spin-polarised, light settings) on 4 vCPUs (AMD EPYC), summing to 1.7 min.", "r²SCAN relaxation (4 atoms, 588 k-points, 5 steps): 9 s on 4 vCPUs (AMD EPYC).", "r²SCAN relaxation (4 atoms, 3,072 k-points, 4 steps): 8 s on 16 vCPUs (AMD EPYC).", "r²SCAN single point with band energies (4 atoms, 686 k-points, bands at 307 k-points): 9 s on 4 vCPUs (AMD EPYC).", "Together these used 11 vCPU-minutes."]}}